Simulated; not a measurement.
{"formula": "Tl2RhW3O12", "space_group": "C2/m", "property": "relaxed structure and formation energy", "method": {"name": "r²SCAN", "program": "our DFT code", "known_error": "On oxides and halides in our tests, it missed measured formation enthalpies by 0.07 eV per atom and volumes by 1% on average. Its competing phases and elements may have used any of our builds. Put on one zero, their energies agreed within 0.13 meV per atom in nine of ten, but about one magnetic run in fifty ended in another state."}, "notes": ["A learned potential took the relaxation's first steps, and DFT finished it. No distortion of lower symmetry was looked for, except any that an order of spins or orbitals brings, so the crystal may be unstable against one.", "The values with spin–orbit coupling rest on a further run, with no atom moved and the spins started along c. All the others leave it out. In our tests on six compounds, our DFT code and VASP differed by 0.01 eV per atom on average in the coupling's effect on the formation energy.", "The hull is built from a list of measured and predicted phases of these elements, in the same method. Most of those were relaxed by a learned potential and then loosely by DFT, which in a few left the potential's cell as it was.", "In our tests the cohesive energies of 22 transition metals missed by 0.4 eV per atom on average, and a compound carries its elements' errors in proportion.", "Without spin–orbit coupling, which lowers free atoms of Tl, Pb, Bi and Po, the cohesive energy is too high.", "A label such as W1 counts that element's sites, in the structure's order.", "The formation energy is relative to hcp Tl, fcc Rh, bcc W and O₂ molecules.", "Our list of phases has no other structure of this formula, so none was compared.", "Without a U, r²SCAN can turn an insulating oxide or halide with moments into a metal.", "The magnetic orders were compared without spin–orbit coupling, which is strong on Rh, and can change which is lowest.", "r²SCAN can give a metal moments that are too large, or that the real one lacks, and can choose the wrong order."], "caution": "Some of these results are doubtful; see the notes after them.", "structure": {"cell": {"a": 12.413, "b": 7.262, "c": 7.216, "beta": 124.54}, "sites": [["Tl", "4i", 0.3368, 0, 0.6064], ["Rh", "2a", 0, 0, 0], ["W", "2c", 0, 0, 0.5], ["W", "4e", 0.25, 0.25, 0], ["O", "4i", 0.0672, 0, 0.3249], ["O", "4i", 0.3105, 0, 0.0566], ["O", "8j", 0.1272, 0.184, 0.6905], ["O", "8j", 0.1288, 0.1884, 0.0671]], "relaxed_in": "r²SCAN", "before_relaxation": {"source": "a calculated one from the Alexandria database", "space_group": "R-3m", "cell": {"a": 7.395, "c": 17.822}, "sites": [["Tl", "6c", 0, 0, 0.3518], ["Rh", "3a", 0, 0, 0], ["W", "9d", 0.5, 0, 0.5], ["O", "18h", 0.1229, 0.8771, 0.1883], ["O", "18h", 0.1289, 0.8711, 0.9371]]}}, "values": {"formation_energy_eV_per_atom": -1.828, "energy_above_hull_meV_per_atom": 70, "cohesive_energy_eV_per_atom": 5.58, "band_gap_eV": 0.0, "states_at_fermi_level_per_eV_per_atom": 0.04, "unenhanced_sommerfeld_coefficient_mJ_per_K2_per_mol_of_atoms": 0.09, "density_g_per_cm3": 7.78, "volume_Å3_per_atom": 14.89, "magnetic_order": "ferromagnetic", "kind_of_order_is_decided_in_this_method": false, "net_moment_μB_per_formula_unit": 1.0, "formation_energy_with_spin_orbit_eV_per_atom": -1.799, "band_gap_with_spin_orbit_eV": 0.0, "states_at_fermi_level_with_spin_orbit_per_eV_per_atom": 0.04, "dimensions_of_bonding": 3, "is_polar": false, "nearest_neighbours_Å": {"W–O": 1.87, "Rh–O": 1.95, "Tl–O": 2.76}, "neighbours": {"Tl": "7 O (1 at 2.76 and 6 at 3.12 to 3.34 Å) [3 more O at 3.45 to 3.51 Å]", "Rh": "6 O (4 at 1.95 and 2 at 1.99 Å) [RhO₆ octahedron]", "W1 and W2": "6 O at 1.87 to 1.93 Å [WO₆ octahedron]", "O1": "1 W at 1.87 Å, 1 Rh at 1.99 Å (W–O–Rh 138°) and 1 Tl at 2.76 Å", "O2": "2 W at 1.92 Å (142° apart)", "O3": "2 W at 1.92 and 1.93 Å (143° apart) and 2 Tl at 3.27 and 3.34 Å", "O4": "1 W at 1.88 Å, 1 Rh at 1.95 Å (W–O–Rh 140°) and 1 Tl at 3.12 Å"}, "shortest_distances_of_other_pairs_Å": {"Rh–W": 3.6, "W–W": 3.63, "Tl–W": 3.8, "Tl–Rh": 3.99}, "lowest_mixture_of_other_formulas": [{"formula": "Tl2W4O13", "space_group": "P1", "share_of_atoms": 0.528, "formation_energy_eV_per_atom": -2.138, "structure_is_by_analogy": true}, {"formula": "Tl2W2O7", "space_group": "P2_1/c", "share_of_atoms": 0.306, "formation_energy_eV_per_atom": -1.999, "structure_is_by_analogy": true}, {"formula": "RhO2", "space_group": "P4_2/mnm", "share_of_atoms": 0.167, "formation_energy_eV_per_atom": -0.956, "structure_is_from": "the Materials Project"}], "energy_above_that_mixture_meV_per_atom": 70}, "notes_on_the_results": {"notes": ["The states at the Fermi level are averaged over about 0.1 eV. Its bands overlap so little that this average may be what gives it most of them, so they and the Sommerfeld coefficient are only rough.", "The crystal's relaxation began in space group R-3m with 18 atoms in the primitive cell, and didn't keep that symmetry.", "Through its 7 O, Tl shares a face with 1 W, edges with 2 Tl and 2 W, and corners with 3 Rh and 4 W. Through its 6 O, Rh shares corners with 6 Tl and 6 W. Through its 6 O, W1 shares faces with 2 Tl, and corners with 4 Tl, 2 Rh and 4 W (W–O–W 143°). Through its 6 O, W2 shares edges with 2 Tl, and corners with 2 Tl, 2 Rh and 4 W (W–O–W 142 to 143°).", "The magnetic order is undecided, since the lowest states are too close to rank with confidence.", "The starting structure's symmetry leaves electrons in a partly filled degenerate level, so strains that split it were tried too, and led to this state.", "Any gap is under 0.05 eV, as the valence and conduction bands touch or nearly do.", "With spin–orbit coupling any gap is at most 0.03 eV."]}, "run_times": {"relaxation_and_ground_state": ["The learned potential PET-MAD, first guess at the structure, which DFT may not use (18 atoms): 12 s on 4 vCPUs (AMD EPYC).", "Our DFT code, r²SCAN single point, 6 runs (18 atoms): from 13 s (5×5×5 k-mesh, light settings) to 29 s (4×4×4 k-mesh, spin-polarised, light settings) on 4 vCPUs (Intel Xeon), summing to 2.1 min.", "Our DFT code, r²SCAN single point, 25 runs (spin-polarised): from 10 s (18 atoms, 4×4×4 k-mesh, light settings) to 60 s (36 atoms, 64 k-points, light settings) on 16 vCPUs, summing to 11 min.", "Our DFT code, r²SCAN relaxation, 9 runs (spin-polarised): from 16 s (18 atoms, 7×7×7 k-mesh, 2 steps) to 2.1 min (36 atoms, 216 k-points, 2 steps) on 16 vCPUs (Intel Xeon), summing to 8.2 min.", "Our DFT code, r²SCAN single point with band energies, 5 runs (18 atoms, 7×7×7 k-mesh, spin-polarised): from 22 s (bands at 16 k-points) to 72 s (bands at 240 k-points) on 16 vCPUs, summing to 3.5 min.", "Our DFT code, r²SCAN single point with density of states (18 atoms, 4×4×4 k-mesh, 8×8×8 k-mesh for the density of states, spin-polarised): 37 s on 16 vCPUs (Intel Xeon).", "Our DFT code, r²SCAN+SOC single point with density of states (18 atoms, 4×4×4 k-mesh, 8×8×8 k-mesh for the density of states): 4.4 min on 16 vCPUs (Intel Xeon).", "Our DFT code, r²SCAN+SOC single point with band energies (18 atoms, 4×4×4 k-mesh, bands at 13 k-points): 24 s on 16 vCPUs (AMD EPYC).", "Together these used 7.6 vCPU-hours."]}}